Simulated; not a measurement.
{"series": "Core levels after adsorption of Hf(NEtMe)4 on α-cristobalite SiO₂(101)", "what_changes": "how the surface is ended", "about": "These values are gathered from the members' own records, and the series may have further members that aren't given here. A pair of members is compared in the methods that have both. The methods disagree on it if two put it in opposite orders, each by more than any stated margin, and it's otherwise too close to tell if one is within that margin. Signs are counted likewise. A percentage is null where the mean size is within the margin. Agreement between methods doesn't show that they're right.", "quantities": [{"quantity": "Hf 4f7/2 binding energy from the clean face's vacuum level, in eV", "methods_and_checks": ["Plane-wave PAW DFT in VASP 6.6.1, as the difference of total energies with and without a core hole, corrected on a surface for the hole's periodic images. Each functional takes the same structure, which r²SCAN+rVV10 in our DFT code relaxed, mostly from a learned potential's proposal. Each element's binding energies are tied to one measured line, so the functionals' agreement on their size shows little, and it's their changes between members that test them. The runs have a frozen core, and on our test molecules r²SCAN's 2p shifts of Al, Si, P and S were on average 6 to 7% larger than all-electron PySCF's, by up to 0.6 eV, and some metals' were off by as large a share or more. A small shift whose initial- and final-state parts nearly cancel can be off by a larger one. A member with unlike atoms of an element gives the sort that its note names. Unless the quantity names an element, that atom can be of another element from one member to the next, as the one that binds comes first. Outside metals each face has its own zero, its vacuum level, so a change of binding energy between faces includes that of their potentials, and spectra wouldn't show it as it stands. Members can differ in their site and coverage, and their own records have the known errors."], "members": [{"member": "α-cristobalite SiO₂(101) with 4.9 F per nm²", "note": "4f7/2 of Hf in Hf(NEtMe)4, bonded to 4 N, and to F of the surface; its sort is unchecked against measurements", "r²SCAN": 21.32, "HSE06": 21.34, "PBEsol": 20.98}, {"member": "α-cristobalite SiO₂(101) with 4.9 single silanols per nm²", "note": "4f7/2 of Hf in Hf(NEtMe)4 (which has no bond to the surface), bonded to 4 N; its own record has a doubt; its sort is unchecked against measurements", "r²SCAN": 20.37, "HSE06": 20.36, "PBEsol": 20.06}, {"member": "α-cristobalite SiO₂(101) with 2.4 OSiMe₃ and 2.4 OH per nm²", "note": "4f7/2 of Hf in Hf(NEtMe)4 (which has no bond to the surface), bonded to 4 N; its sort is unchecked against measurements", "r²SCAN": 19.54, "HSE06": 19.52, "PBEsol": 19.23}], "agreement": {"margin": 0.1, "all methods": {"on_each_member's_sign": {"agree": 3, "disagree": 0}, "on_each_pair's_order": {"agree": 3, "disagree": 0}}, "HSE06 against r²SCAN": {"on_each_member's_sign": {"agree": 3, "disagree": 0}, "on_each_pair's_order": {"agree": 3, "disagree": 0}, "mean_difference": -0.00333, "mean_absolute_difference_as_percent_of_the_mean_size": 0.1, "mean_absolute_difference_in_changes_between_members_as_percent_of_their_mean_size": 2.2}, "PBEsol against r²SCAN": {"on_each_member's_sign": {"agree": 3, "disagree": 0}, "on_each_pair's_order": {"agree": 3, "disagree": 0}, "mean_difference": -0.32, "mean_absolute_difference_as_percent_of_the_mean_size": 1.6, "mean_absolute_difference_in_changes_between_members_as_percent_of_their_mean_size": 1.7}}}, {"quantity": "shift from free Hf(NEtMe)4's Hf bonded to 4 N, in eV", "methods_and_checks": ["Plane-wave PAW DFT in VASP 6.6.1, as the difference of total energies with and without a core hole, corrected on a surface for the hole's periodic images. Each functional takes the same structure, which r²SCAN+rVV10 in our DFT code relaxed, mostly from a learned potential's proposal. Each element's binding energies are tied to one measured line, so the functionals' agreement on their size shows little, and it's their changes between members that test them. The runs have a frozen core, and on our test molecules r²SCAN's 2p shifts of Al, Si, P and S were on average 6 to 7% larger than all-electron PySCF's, by up to 0.6 eV, and some metals' were off by as large a share or more. A small shift whose initial- and final-state parts nearly cancel can be off by a larger one. A member with unlike atoms of an element gives the sort that its note names. Unless the quantity names an element, that atom can be of another element from one member to the next, as the one that binds comes first. Outside metals each face has its own zero, its vacuum level, so a change of binding energy between faces includes that of their potentials, and spectra wouldn't show it as it stands. Members can differ in their site and coverage, and their own records have the known errors."], "members": [{"member": "α-cristobalite SiO₂(101) with 4.9 F per nm²", "note": "4f7/2 of Hf in Hf(NEtMe)4, bonded to 4 N, and to F of the surface; counted from free Hf(NEtMe)4's Hf bonded to 4 N; its sort is unchecked against measurements", "r²SCAN": 1.18, "HSE06": 1.21, "PBEsol": 1.12}, {"member": "α-cristobalite SiO₂(101) with 4.9 single silanols per nm²", "note": "4f7/2 of Hf in Hf(NEtMe)4 (which has no bond to the surface), bonded to 4 N; counted from free Hf(NEtMe)4's Hf bonded to 4 N; its own record has a doubt; its sort is unchecked against measurements", "r²SCAN": 0.23, "HSE06": 0.23, "PBEsol": 0.2}, {"member": "α-cristobalite SiO₂(101) with 2.4 OSiMe₃ and 2.4 OH per nm²", "note": "4f7/2 of Hf in Hf(NEtMe)4 (which has no bond to the surface), bonded to 4 N; counted from free Hf(NEtMe)4's Hf bonded to 4 N; its sort is unchecked against measurements", "r²SCAN": -0.6, "HSE06": -0.6, "PBEsol": -0.63}], "agreement": {"margin": 0.1, "all methods": {"on_each_member's_sign": {"agree": 3, "disagree": 0}, "on_each_pair's_order": {"agree": 3, "disagree": 0}}, "HSE06 against r²SCAN": {"on_each_member's_sign": {"agree": 3, "disagree": 0}, "on_each_pair's_order": {"agree": 3, "disagree": 0}, "mean_difference": 0.01, "mean_absolute_difference_as_percent_of_the_mean_size": 1.5, "mean_absolute_difference_in_changes_between_members_as_percent_of_their_mean_size": 1.7}, "PBEsol against r²SCAN": {"on_each_member's_sign": {"agree": 3, "disagree": 0}, "on_each_pair's_order": {"agree": 3, "disagree": 0}, "mean_difference": -0.04, "mean_absolute_difference_as_percent_of_the_mean_size": 6.0, "mean_absolute_difference_in_changes_between_members_as_percent_of_their_mean_size": 1.7}}}, {"quantity": "N 1s binding energy from the clean face's vacuum level, in eV", "methods_and_checks": ["Plane-wave PAW DFT in VASP 6.6.1, as the difference of total energies with and without a core hole, corrected on a surface for the hole's periodic images. Each functional takes the same structure, which r²SCAN+rVV10 in our DFT code relaxed, mostly from a learned potential's proposal. Each element's binding energies are tied to one measured line, so the functionals' agreement on their size shows little, and it's their changes between members that test them. The runs have a frozen core, and on our test molecules r²SCAN's 2p shifts of Al, Si, P and S were on average 6 to 7% larger than all-electron PySCF's, by up to 0.6 eV, and some metals' were off by as large a share or more. A small shift whose initial- and final-state parts nearly cancel can be off by a larger one. A member with unlike atoms of an element gives the sort that its note names. Unless the quantity names an element, that atom can be of another element from one member to the next, as the one that binds comes first. Outside metals each face has its own zero, its vacuum level, so a change of binding energy between faces includes that of their potentials, and spectra wouldn't show it as it stands. Members can differ in their site and coverage, and their own records have the known errors."], "members": [{"member": "α-cristobalite SiO₂(101) with 4.9 F per nm²", "note": "1s of N in Hf(NEtMe)4, bonded to 2 C and Hf, and to Si of the surface; its sort is unchecked against measurements", "r²SCAN": 405.0, "HSE06": 405.14, "PBEsol": 405.1}, {"member": "α-cristobalite SiO₂(101) with 4.9 single silanols per nm²", "note": "1s of N in Hf(NEtMe)4 (which has no bond to the surface), bonded to 2 C and Hf; its own record has a doubt; its sort is unchecked against measurements", "r²SCAN": 402.96, "HSE06": 403.0, "PBEsol": 403.11}, {"member": "α-cristobalite SiO₂(101) with 2.4 OSiMe₃ and 2.4 OH per nm²", "note": "1s of N in Hf(NEtMe)4 (which has no bond to the surface), bonded to 2 C and Hf; its sort is unchecked against measurements", "r²SCAN": 401.96, "HSE06": 402.0, "PBEsol": 402.11}], "agreement": {"margin": 0.1, "all methods": {"on_each_member's_sign": {"agree": 3, "disagree": 0}, "on_each_pair's_order": {"agree": 3, "disagree": 0}}, "HSE06 against r²SCAN": {"on_each_member's_sign": {"agree": 3, "disagree": 0}, "on_each_pair's_order": {"agree": 3, "disagree": 0}, "mean_difference": 0.0733, "mean_absolute_difference_as_percent_of_the_mean_size": 0.0, "mean_absolute_difference_in_changes_between_members_as_percent_of_their_mean_size": 3.3}, "PBEsol against r²SCAN": {"on_each_member's_sign": {"agree": 3, "disagree": 0}, "on_each_pair's_order": {"agree": 3, "disagree": 0}, "mean_difference": 0.133, "mean_absolute_difference_as_percent_of_the_mean_size": 0.0, "mean_absolute_difference_in_changes_between_members_as_percent_of_their_mean_size": 1.6}}}, {"quantity": "shift from free Hf(NEtMe)4's N bonded to 2 C and Hf, in eV", "methods_and_checks": ["Plane-wave PAW DFT in VASP 6.6.1, as the difference of total energies with and without a core hole, corrected on a surface for the hole's periodic images. Each functional takes the same structure, which r²SCAN+rVV10 in our DFT code relaxed, mostly from a learned potential's proposal. Each element's binding energies are tied to one measured line, so the functionals' agreement on their size shows little, and it's their changes between members that test them. The runs have a frozen core, and on our test molecules r²SCAN's 2p shifts of Al, Si, P and S were on average 6 to 7% larger than all-electron PySCF's, by up to 0.6 eV, and some metals' were off by as large a share or more. A small shift whose initial- and final-state parts nearly cancel can be off by a larger one. A member with unlike atoms of an element gives the sort that its note names. Unless the quantity names an element, that atom can be of another element from one member to the next, as the one that binds comes first. Outside metals each face has its own zero, its vacuum level, so a change of binding energy between faces includes that of their potentials, and spectra wouldn't show it as it stands. Members can differ in their site and coverage, and their own records have the known errors."], "members": [{"member": "α-cristobalite SiO₂(101) with 4.9 F per nm²", "note": "1s of N in Hf(NEtMe)4, bonded to 2 C and Hf, and to Si of the surface; counted from free Hf(NEtMe)4's N bonded to 2 C and Hf; its sort is unchecked against measurements", "r²SCAN": 2.22, "HSE06": 2.3, "PBEsol": 2.14}, {"member": "α-cristobalite SiO₂(101) with 4.9 single silanols per nm²", "note": "1s of N in Hf(NEtMe)4 (which has no bond to the surface), bonded to 2 C and Hf; counted from free Hf(NEtMe)4's N bonded to 2 C and Hf; its own record has a doubt; its sort is unchecked against measurements", "r²SCAN": 0.21, "HSE06": 0.18, "PBEsol": 0.18}, {"member": "α-cristobalite SiO₂(101) with 2.4 OSiMe₃ and 2.4 OH per nm²", "note": "1s of N in Hf(NEtMe)4 (which has no bond to the surface), bonded to 2 C and Hf; counted from free Hf(NEtMe)4's N bonded to 2 C and Hf; its sort is unchecked against measurements", "r²SCAN": -0.79, "HSE06": -0.81, "PBEsol": -0.83}], "agreement": {"margin": 0.1, "all methods": {"on_each_member's_sign": {"agree": 3, "disagree": 0}, "on_each_pair's_order": {"agree": 3, "disagree": 0}}, "HSE06 against r²SCAN": {"on_each_member's_sign": {"agree": 3, "disagree": 0}, "on_each_pair's_order": {"agree": 3, "disagree": 0}, "mean_difference": 0.01, "mean_absolute_difference_as_percent_of_the_mean_size": 4.0, "mean_absolute_difference_in_changes_between_members_as_percent_of_their_mean_size": 3.7}, "PBEsol against r²SCAN": {"on_each_member's_sign": {"agree": 3, "disagree": 0}, "on_each_pair's_order": {"agree": 3, "disagree": 0}, "mean_difference": -0.05, "mean_absolute_difference_as_percent_of_the_mean_size": 4.7, "mean_absolute_difference_in_changes_between_members_as_percent_of_their_mean_size": 1.7}}}, {"quantity": "C 1s binding energy from the clean face's vacuum level, in eV", "methods_and_checks": ["Plane-wave PAW DFT in VASP 6.6.1, as the difference of total energies with and without a core hole, corrected on a surface for the hole's periodic images. Each functional takes the same structure, which r²SCAN+rVV10 in our DFT code relaxed, mostly from a learned potential's proposal. Each element's binding energies are tied to one measured line, so the functionals' agreement on their size shows little, and it's their changes between members that test them. The runs have a frozen core, and on our test molecules r²SCAN's 2p shifts of Al, Si, P and S were on average 6 to 7% larger than all-electron PySCF's, by up to 0.6 eV, and some metals' were off by as large a share or more. A small shift whose initial- and final-state parts nearly cancel can be off by a larger one. A member with unlike atoms of an element gives the sort that its note names. Unless the quantity names an element, that atom can be of another element from one member to the next, as the one that binds comes first. Outside metals each face has its own zero, its vacuum level, so a change of binding energy between faces includes that of their potentials, and spectra wouldn't show it as it stands. Members can differ in their site and coverage, and their own records have the known errors."], "members": [{"member": "α-cristobalite SiO₂(101) with 4.9 F per nm²", "note": "1s of C in Hf(NEtMe)4, bonded to 3 H and N; the mean of 3 at 291.18 and 1 at 291.60 in r²SCAN; its sort is unchecked against measurements", "r²SCAN": 291.28, "HSE06": 291.32, "PBEsol": 291.21}, {"member": "α-cristobalite SiO₂(101) with 4.9 single silanols per nm²", "note": "1s of C in Hf(NEtMe)4 (which has no bond to the surface), bonded to 3 H and N; its own record has a doubt; its sort is unchecked against measurements", "r²SCAN": 290.82, "HSE06": 290.84, "PBEsol": 290.77}, {"member": "α-cristobalite SiO₂(101) with 2.4 OSiMe₃ and 2.4 OH per nm²", "note": "1s of C in Hf(NEtMe)4 (which has no bond to the surface), bonded to 3 H and N; its sort is unchecked against measurements", "r²SCAN": 290.04, "HSE06": 290.07, "PBEsol": 289.99}], "agreement": {"margin": 0.1, "all methods": {"on_each_member's_sign": {"agree": 3, "disagree": 0}, "on_each_pair's_order": {"agree": 3, "disagree": 0}}, "HSE06 against r²SCAN": {"on_each_member's_sign": {"agree": 3, "disagree": 0}, "on_each_pair's_order": {"agree": 3, "disagree": 0}, "mean_difference": 0.03, "mean_absolute_difference_as_percent_of_the_mean_size": 0.0, "mean_absolute_difference_in_changes_between_members_as_percent_of_their_mean_size": 1.6}, "PBEsol against r²SCAN": {"on_each_member's_sign": {"agree": 3, "disagree": 0}, "on_each_pair's_order": {"agree": 3, "disagree": 0}, "mean_difference": -0.0567, "mean_absolute_difference_as_percent_of_the_mean_size": 0.0, "mean_absolute_difference_in_changes_between_members_as_percent_of_their_mean_size": 1.6}}}, {"quantity": "shift from free Hf(NEtMe)4's C bonded to 3 H and N, in eV", "methods_and_checks": ["Plane-wave PAW DFT in VASP 6.6.1, as the difference of total energies with and without a core hole, corrected on a surface for the hole's periodic images. Each functional takes the same structure, which r²SCAN+rVV10 in our DFT code relaxed, mostly from a learned potential's proposal. Each element's binding energies are tied to one measured line, so the functionals' agreement on their size shows little, and it's their changes between members that test them. The runs have a frozen core, and on our test molecules r²SCAN's 2p shifts of Al, Si, P and S were on average 6 to 7% larger than all-electron PySCF's, by up to 0.6 eV, and some metals' were off by as large a share or more. A small shift whose initial- and final-state parts nearly cancel can be off by a larger one. A member with unlike atoms of an element gives the sort that its note names. Unless the quantity names an element, that atom can be of another element from one member to the next, as the one that binds comes first. Outside metals each face has its own zero, its vacuum level, so a change of binding energy between faces includes that of their potentials, and spectra wouldn't show it as it stands. Members can differ in their site and coverage, and their own records have the known errors."], "members": [{"member": "α-cristobalite SiO₂(101) with 4.9 F per nm²", "note": "1s of C in Hf(NEtMe)4, bonded to 3 H and N; the mean of 3 at 0.39 and 1 at 0.82 in r²SCAN; counted from free Hf(NEtMe)4's C bonded to 3 H and N (the mean of 4 such atoms, at 290.79 eV in r²SCAN, which lie from 290.73 to 290.92); its sort is unchecked against measurements", "r²SCAN": 0.5, "HSE06": 0.51, "PBEsol": 0.45}, {"member": "α-cristobalite SiO₂(101) with 4.9 single silanols per nm²", "note": "1s of C in Hf(NEtMe)4 (which has no bond to the surface), bonded to 3 H and N; counted from free Hf(NEtMe)4's C bonded to 3 H and N (the mean of 4 such atoms, at 290.79 eV in r²SCAN, which lie from 290.73 to 290.92); its own record has a doubt; its sort is unchecked against measurements", "r²SCAN": 0.03, "HSE06": 0.02, "PBEsol": 0.01}, {"member": "α-cristobalite SiO₂(101) with 2.4 OSiMe₃ and 2.4 OH per nm²", "note": "1s of C in Hf(NEtMe)4 (which has no bond to the surface), bonded to 3 H and N; counted from free Hf(NEtMe)4's C bonded to 3 H and N; its sort is unchecked against measurements. Of its like atoms that share a line, only the one with the hole gives the shift. They differ in the gas, so a step to another member can include a change of atom.", "r²SCAN": -0.69, "HSE06": -0.69, "PBEsol": -0.72}], "agreement": {"margin": 0.1, "all methods": {"on_each_member's_sign": {"agree": 2, "disagree": 0, "too_close_to_tell": 1}, "on_each_pair's_order": {"agree": 3, "disagree": 0}}, "HSE06 against r²SCAN": {"on_each_member's_sign": {"agree": 2, "disagree": 0, "too_close_to_tell": 1}, "on_each_pair's_order": {"agree": 3, "disagree": 0}, "mean_difference": 0.0, "mean_absolute_difference_as_percent_of_the_mean_size": 1.6, "mean_absolute_difference_in_changes_between_members_as_percent_of_their_mean_size": 1.7}, "PBEsol against r²SCAN": {"on_each_member's_sign": {"agree": 2, "disagree": 0, "too_close_to_tell": 1}, "on_each_pair's_order": {"agree": 3, "disagree": 0}, "mean_difference": -0.0333, "mean_absolute_difference_as_percent_of_the_mean_size": 8.2, "mean_absolute_difference_in_changes_between_members_as_percent_of_their_mean_size": 2.5}}}, {"quantity": "shift from free Hf(NEtMe)4's C bonded to 2 H, N and C, in eV", "methods_and_checks": ["Plane-wave PAW DFT in VASP 6.6.1, as the difference of total energies with and without a core hole, corrected on a surface for the hole's periodic images. Each functional takes the same structure, which r²SCAN+rVV10 in our DFT code relaxed, mostly from a learned potential's proposal. Each element's binding energies are tied to one measured line, so the functionals' agreement on their size shows little, and it's their changes between members that test them. The runs have a frozen core, and on our test molecules r²SCAN's 2p shifts of Al, Si, P and S were on average 6 to 7% larger than all-electron PySCF's, by up to 0.6 eV, and some metals' were off by as large a share or more. A small shift whose initial- and final-state parts nearly cancel can be off by a larger one. A member with unlike atoms of an element gives the sort that its note names. Unless the quantity names an element, that atom can be of another element from one member to the next, as the one that binds comes first. Outside metals each face has its own zero, its vacuum level, so a change of binding energy between faces includes that of their potentials, and spectra wouldn't show it as it stands. Members can differ in their site and coverage, and their own records have the known errors."], "members": [{"member": "α-cristobalite SiO₂(101) with 4.9 F per nm²", "note": "1s of C in Hf(NEtMe)4, bonded to 2 H, N and C; the mean of 3 at 0.52 and 1 at 1.06 in r²SCAN; counted from free Hf(NEtMe)4's C bonded to 2 H, N and C; its sort is unchecked against measurements", "r²SCAN": 0.65, "HSE06": 0.66, "PBEsol": 0.61}, {"member": "α-cristobalite SiO₂(101) with 4.9 single silanols per nm²", "note": "1s of C in Hf(NEtMe)4 (which has no bond to the surface), bonded to 2 H, N and C; counted from free Hf(NEtMe)4's C bonded to 2 H, N and C; its own record has a doubt; its sort is unchecked against measurements", "r²SCAN": 0.09, "HSE06": 0.09, "PBEsol": 0.06}, {"member": "α-cristobalite SiO₂(101) with 2.4 OSiMe₃ and 2.4 OH per nm²", "note": "1s of C in Hf(NEtMe)4 (which has no bond to the surface), bonded to 2 H, N and C; counted from free Hf(NEtMe)4's C bonded to 2 H, N and C; its sort is unchecked against measurements", "r²SCAN": -0.59, "HSE06": -0.59, "PBEsol": -0.62}], "agreement": {"margin": 0.1, "all methods": {"on_each_member's_sign": {"agree": 2, "disagree": 0, "too_close_to_tell": 1}, "on_each_pair's_order": {"agree": 3, "disagree": 0}}, "HSE06 against r²SCAN": {"on_each_member's_sign": {"agree": 2, "disagree": 0, "too_close_to_tell": 1}, "on_each_pair's_order": {"agree": 3, "disagree": 0}, "mean_difference": 0.00333, "mean_absolute_difference_as_percent_of_the_mean_size": 0.8, "mean_absolute_difference_in_changes_between_members_as_percent_of_their_mean_size": 0.8}, "PBEsol against r²SCAN": {"on_each_member's_sign": {"agree": 2, "disagree": 0, "too_close_to_tell": 1}, "on_each_pair's_order": {"agree": 3, "disagree": 0}, "mean_difference": -0.0333, "mean_absolute_difference_as_percent_of_the_mean_size": 7.5, "mean_absolute_difference_in_changes_between_members_as_percent_of_their_mean_size": 0.8}}}, {"quantity": "shift from free Hf(NEtMe)4's C bonded to 3 H and C, in eV", "methods_and_checks": ["Plane-wave PAW DFT in VASP 6.6.1, as the difference of total energies with and without a core hole, corrected on a surface for the hole's periodic images. Each functional takes the same structure, which r²SCAN+rVV10 in our DFT code relaxed, mostly from a learned potential's proposal. Each element's binding energies are tied to one measured line, so the functionals' agreement on their size shows little, and it's their changes between members that test them. The runs have a frozen core, and on our test molecules r²SCAN's 2p shifts of Al, Si, P and S were on average 6 to 7% larger than all-electron PySCF's, by up to 0.6 eV, and some metals' were off by as large a share or more. A small shift whose initial- and final-state parts nearly cancel can be off by a larger one. A member with unlike atoms of an element gives the sort that its note names. Unless the quantity names an element, that atom can be of another element from one member to the next, as the one that binds comes first. Outside metals each face has its own zero, its vacuum level, so a change of binding energy between faces includes that of their potentials, and spectra wouldn't show it as it stands. Members can differ in their site and coverage, and their own records have the known errors."], "members": [{"member": "α-cristobalite SiO₂(101) with 4.9 F per nm²", "note": "1s of C in Hf(NEtMe)4, bonded to 3 H and C; the mean of 3 at 0.52 and 1 at 0.96 in r²SCAN; counted from free Hf(NEtMe)4's C bonded to 3 H and C; its sort is unchecked against measurements", "r²SCAN": 0.63, "HSE06": 0.63, "PBEsol": 0.6}, {"member": "α-cristobalite SiO₂(101) with 4.9 single silanols per nm²", "note": "1s of C in Hf(NEtMe)4 (which has no bond to the surface), bonded to 3 H and C; the mean of 3 at -0.22 and 1 at 0.31 in r²SCAN; counted from free Hf(NEtMe)4's C bonded to 3 H and C; its own record has a doubt; its sort is unchecked against measurements", "r²SCAN": -0.09, "HSE06": -0.09, "PBEsol": -0.15}, {"member": "α-cristobalite SiO₂(101) with 2.4 OSiMe₃ and 2.4 OH per nm²", "note": "1s of C in Hf(NEtMe)4 (which has no bond to the surface), bonded to 3 H and C; counted from free Hf(NEtMe)4's C bonded to 3 H and C; its sort is unchecked against measurements", "r²SCAN": -0.59, "HSE06": -0.59, "PBEsol": -0.62}], "agreement": {"margin": 0.1, "all methods": {"on_each_member's_sign": {"agree": 2, "disagree": 0, "too_close_to_tell": 1}, "on_each_pair's_order": {"agree": 3, "disagree": 0}}, "HSE06 against r²SCAN": {"on_each_member's_sign": {"agree": 2, "disagree": 0, "too_close_to_tell": 1}, "on_each_pair's_order": {"agree": 3, "disagree": 0}, "mean_difference": 0.0, "mean_absolute_difference_as_percent_of_the_mean_size": 0.0, "mean_absolute_difference_in_changes_between_members_as_percent_of_their_mean_size": 0.0}, "PBEsol against r²SCAN": {"on_each_member's_sign": {"agree": 2, "disagree": 0, "too_close_to_tell": 1}, "on_each_pair's_order": {"agree": 3, "disagree": 0}, "mean_difference": -0.04, "mean_absolute_difference_as_percent_of_the_mean_size": 9.2, "mean_absolute_difference_in_changes_between_members_as_percent_of_their_mean_size": 2.5}}}]}